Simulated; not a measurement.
{"material": "amorphous SiO₂/largely crystalline HfO₂ with an oxide layer of 50% Al and 50% P", "family": "dipole layers between amorphous silica and largely crystalline hafnia", "design": {"dopant": "P", "codopant": "Al", "share": 50}, "added_cations_1e14_per_cm2": {"Al": 3.63, "P": 3.63}, "method": "Learned potentials made this structure. NEP89 quenched the two films, and PET-MAD relaxed them, and then, with every mass set to 25 u, melted the middle of the stack at 5000 K, held it at 3200 K for 4.5 ps, cooled it to 1400 K in 9 ps and then to 100 K, and relaxed it. r²SCAN at 500 eV (PAW, Γ point, dipole correction) then relaxed it for up to 12 steps, towards 0.12 eV/Å. Atoms tagged 0 stayed where the potentials put them, and those tagged 2 moved as one body. The undoped stacks' and crystalline oxides' values were calculated beforehand in the DFT code, with the same PAW files. A threshold shift is the vacuum step of a blank, which is the same stack with a layer of HfO₂, less this stack's. In trials with P alone, no chain of bonds joined the silica to the hafnia in 3 of 16 cells. The shift of such a cell is that of two separate faces with the oxide between them, and not of a bonded gate stack.", "check_against_measurements": "This method missed its check: for six elements, differences between mean shifts were 0.32 V off, where 0.25 was allowed and predicting no change gives 0.44. That supports a large change's direction, and not its size. The other quantities are unchecked. Measured with Al alone, in other stacks: +40 mV for each 10¹⁴/cm² (Suarez-Segovia et al., IEEE Electron Device Letters), and +0.12 V for 0.56 nm of its oxide (Zheng et al., IEEE Transactions on Electron Devices, 2022). No measured shift was compared for P.", "limits": "There is no silicon channel, gate metal or fixed charge, and the layer was put at the interface by hand. The potentials have no explicit long-range electrostatics. PET-MAD's energies favour large dipoles more than r²SCAN's do, so it probably exaggerates differences between layers. The slab's free faces can set its gap. The melt's height is fixed by an assumed volume for each oxide, which the added thickness mostly repeats.", "note": "This is one small glass. Its step scatters from glass to glass by 0.6 to 1.2 V, depending on the layer, so only the mean of many is a prediction. A state's shares are as the DFT code divides it among the atoms, and another division would give other shares.", "zero_of_the_shifts": "The blank only adds HfO₂ to HfO₂, which should shift nothing, yet its vacuum step lies 0.26 ± 0.05 V from that of the stack with no layer, for an unknown cause. So the zero of these shifts is unsure by about that much, and those from the blank were mostly more negative than the measured ones. This layer's mean shift is negative from the blank and positive from the stack with no layer, so the calculation doesn't show which way it moves a threshold.", "threshold_shift_of_all_cells_V": {"mean": -0.025, "standard_error": 0.11, "cells": 124, "mean_from_the_stack_with_no_layer": 0.246}, "r2SCAN": {"vacuum_step_hafnia_less_silica_eV": -1.388, "slab_gap_eV": 3.806, "highest_filled_state_shares": {"O": 0.94, "Si": 0.0, "Hf": 0.03, "Al": 0.01, "P": 0.01}, "lowest_empty_state_shares": {"O": 0.48, "Si": 0.0, "Hf": 0.52, "Al": 0.0, "P": 0.0}, "threshold_shift_V": 0.504, "largest_force_left_eV_per_angstrom": 0.455, "dopants": {"Al": {"effective_coordination_number": 3.7, "oxygen_bond_angstrom": 1.748, "share_of_its_oxygens_on_Si": 0.07, "share_of_its_oxygens_on_Hf": 0.43}, "P": {"effective_coordination_number": 3.98, "oxygen_bond_angstrom": 1.532, "share_of_its_oxygens_on_Si": 0.06, "share_of_its_oxygens_on_Hf": 0.56}}, "Si_O_Si_bridges": 47, "oxygens_on_one_Si": 2, "O_O_bonds": 0}, "structure_from_the_learned_potentials": {"cell_angstrom": [10.5, 10.5, 30.0], "elements": "O Si O O O O Si O O O Si O O Si O O Si Si Si O O Si O O O Si Si O Si O O O Si O O Si Si O O Si O Si O Si O O O O Si Si O O Si O O Si O O Si O O O O O O O Si O O O Si O O O Hf O O O O O Hf O O Hf O O Hf O O O Hf O O O Hf O O O Hf O Hf O O O O O O O O O O O Hf O O Hf Hf Hf O O Hf O O Hf Hf Hf Hf Hf Hf Hf O O O Hf Hf Hf O O O O O O Hf O Al O O O O O Al Al O P O O O P O P O O P O O O Al O", "tags": "010010001011001101110100101100110100100110001000000100100001011101101111112212221112112212212112212111222112122222112122222121222111111121111212111111111111111111111111", "positions_angstrom": [[7.891, 5.193, 6.637], [9.314, 1.799, 10.706], [6.822, 0.282, 8.367], [1.609, 0.13, 8.318], [1.866, 1.391, 10.608], [0.536, 1.276, 6.196], [8.693, 3.921, 7.302], [8.406, 7.182, 8.339], [3.444, 9.163, 12.198], [0.491, 7.145, 8.231], [8.873, 4.688, 10.405], [7.795, 1.738, 10.183], [2.058, 3.404, 5.687], [9.74, 7.282, 9.277], [9.736, 6.087, 10.415], [7.025, 8.862, 10.229], [4.563, 2.6, 8.576], [2.299, 8.088, 11.788], [3.685, 4.05, 11.073], [7.36, 5.023, 10.854], [5.439, 8.671, 8.07], [9.877, 9.348, 11.495], [3.94, 5.146, 5.549], [1.858, 6.798, 5.958], [2.927, 5.12, 10.136], [4.308, 0.776, 6.247], [6.004, 5.846, 11.185], [0.84, 8.819, 11.989], [6.03, 9.64, 9.221], [7.02, 7.79, 6.164], [6.008, 9.688, 12.486], [4.034, 1.113, 12.253], [7.302, 1.797, 8.633], [9.799, 8.741, 9.982], [4.41, 7.724, 5.803], [0.564, 7.515, 6.635], [7.044, 8.592, 11.837], [9.622, 7.086, 6.007], [4.414, 2.258, 5.499], [2.552, 1.744, 12.041], [9.693, 0.492, 11.613], [1.221, 1.483, 9.12], [6.127, 2.892, 8.674], [3.434, 6.524, 6.285], [4.97, 4.737, 11.794], [3.928, 3.719, 7.621], [5.436, 10.142, 5.89], [4.317, 1.161, 7.839], [8.194, 6.815, 6.758], [3.628, 3.622, 6.032], [8.135, 2.38, 7.349], [2.531, 6.902, 12.854], [0.884, 2.815, 6.617], [3.536, 6.479, 7.894], [10.136, 1.57, 9.339], [1.424, 10.497, 6.696], [8.848, 4.271, 8.862], [2.868, 0.084, 5.959], [5.616, 8.594, 6.454], [9.492, 3.372, 11.221], [0.703, 9.109, 6.377], [6.476, 7.094, 12.116], [2.717, 3.352, 12.174], [4.858, 10.233, 10.178], [10.112, 3.799, 6.528], [4.041, 2.798, 10.079], [3.556, 6.483, 9.51], [1.507, 2.741, 8.133], [5.142, 6.505, 9.955], [8.588, 8.754, 12.319], [4.617, 10.181, 11.788], [2.662, 7.65, 10.244], [1.619, 4.209, 19.251], [2.317, 0.322, 20.568], [10.069, 0.643, 22.972], [8.322, 10.027, 22.685], [9.93, 0.416, 20.67], [6.57, 9.705, 24.497], [8.32, 7.303, 22.493], [8.317, 2.054, 22.486], [8.127, 0.257, 19.429], [7.059, 0.371, 17.7], [10.366, 3.53, 17.2], [4.818, 8.557, 24.074], [10.013, 5.985, 20.865], [9.755, 10.133, 18.082], [1.318, 8.559, 24.078], [1.318, 4.78, 22.688], [6.033, 1.06, 15.495], [4.818, 10.028, 22.682], [8.318, 3.304, 24.072], [6.518, 0.239, 20.842], [8.319, 4.778, 22.685], [2.942, 7.929, 15.604], [8.345, 6.83, 20.003], [3.07, 2.012, 24.441], [3.073, 7.263, 24.45], [8.216, 2.258, 19.121], [6.569, 5.892, 22.976], [4.43, 9.094, 19.535], [0.74, 9.843, 19.485], [2.192, 9.693, 18.062], [4.816, 4.78, 22.686], [6.565, 7.264, 24.445], [6.568, 2.012, 24.439], [1.413, 1.556, 18.589], [3.154, 0.454, 14.945], [4.815, 7.304, 22.49], [4.574, 10.009, 17.19], [4.816, 2.054, 22.485], [10.065, 2.011, 24.444], [1.318, 10.029, 22.685], [3.068, 0.643, 22.97], [1.315, 7.306, 22.495], [3.19, 5.596, 20.958], [8.353, 3.472, 20.618], [8.32, 8.556, 24.076], [1.708, 3.156, 17.295], [3.067, 9.705, 24.498], [1.315, 2.056, 22.488], [4.817, 3.304, 24.071], [10.07, 9.703, 24.501], [10.066, 7.261, 24.454], [1.378, 2.444, 20.383], [10.068, 5.894, 22.979], [1.424, 6.079, 20.111], [1.317, 3.307, 24.074], [6.57, 0.641, 22.97], [3.067, 5.895, 22.978], [5.794, 8.707, 20.804], [6.426, 3.722, 21.024], [0.798, 7.916, 19.66], [5.004, 6.269, 14.508], [8.404, 3.997, 17.31], [4.585, 3.997, 20.647], [3.519, 0.593, 18.877], [6.568, 4.453, 24.499], [6.493, 6.638, 20.792], [7.632, 8.761, 19.915], [10.254, 3.307, 20.964], [3.541, 2.422, 20.121], [10.068, 4.452, 24.501], [3.528, 8.374, 17.369], [3.066, 4.453, 24.501], [6.086, 6.094, 15.832], [7.376, 7.318, 15.943], [4.84, 6.589, 17.184], [6.742, 4.659, 16.487], [9.263, 5.681, 16.361], [8.681, 7.331, 18.096], [3.506, 6.996, 14.275], [4.414, 0.868, 16.097], [1.544, 1.169, 13.213], [7.353, 0.915, 16.277], [2.848, 6.566, 18.475], [0.669, 0.042, 15.31], [1.62, 2.369, 15.398], [1.729, 0.996, 14.767], [3.085, 4.709, 16.818], [8.773, 7.101, 16.572], [3.67, 1.904, 17.322], [8.307, 10.432, 15.594], [3.855, 5.545, 17.817], [4.671, 4.721, 18.789], [9.775, 8.128, 16.024], [8.042, 2.259, 16.336], [9.825, 9.862, 16.286], [8.227, 4.925, 19.185]]}, "structure_after_r2SCAN": {"cell_angstrom": [10.5, 10.5, 30.0], "elements": "O Si O O O O Si O O O Si O O Si O O Si Si Si O O Si O O O Si Si O Si O O O Si O O Si Si O O Si O Si O Si O O O O Si Si O O Si O O Si O O Si O O O O O O O Si O O O Si O O O Hf O O O O O Hf O O Hf O O Hf O O O Hf O O O Hf O O O Hf O Hf O O O O O O O O O O O Hf O O Hf Hf Hf O O Hf O O Hf Hf Hf Hf Hf Hf Hf O O O Hf Hf Hf O O O O O O Hf O Al O O O O O Al Al O P O O O P O P O O P O O O Al O", "tags": "010010001011001101110100101100110100100110001000000100100001011101101111112212221112112212212112212111222112122222112122222121222111111121111212111111111111111111111111", "positions_angstrom": [[7.891, 5.193, 6.637], [9.312, 1.837, 10.694], [6.822, 0.282, 8.367], [1.609, 0.13, 8.318], [1.874, 1.409, 10.589], [0.536, 1.276, 6.196], [8.693, 3.921, 7.302], [8.406, 7.182, 8.339], [3.58, 8.951, 12.33], [0.491, 7.145, 8.231], [8.879, 4.703, 10.401], [7.794, 1.762, 10.177], [2.058, 3.404, 5.687], [9.74, 7.282, 9.277], [9.746, 6.1, 10.414], [7.065, 8.905, 10.219], [4.563, 2.6, 8.576], [2.252, 8.083, 11.743], [3.723, 4.07, 11.076], [7.36, 5.023, 10.818], [5.439, 8.671, 8.07], [9.896, 9.409, 11.447], [3.94, 5.146, 5.549], [1.858, 6.798, 5.958], [2.955, 5.14, 10.142], [4.308, 0.776, 6.247], [6.034, 5.872, 11.18], [0.922, 9.023, 11.873], [6.03, 9.64, 9.221], [7.02, 7.79, 6.164], [6.07, 9.715, 12.486], [3.945, 0.994, 12.246], [7.302, 1.797, 8.633], [9.8, 8.75, 9.958], [4.41, 7.724, 5.803], [0.564, 7.515, 6.635], [7.104, 8.619, 11.824], [9.622, 7.086, 6.007], [4.414, 2.258, 5.499], [2.537, 1.762, 12.018], [9.674, 0.53, 11.591], [1.221, 1.483, 9.12], [6.127, 2.892, 8.674], [3.434, 6.524, 6.285], [4.997, 4.771, 11.796], [3.928, 3.719, 7.621], [5.436, 10.142, 5.89], [4.317, 1.161, 7.839], [8.194, 6.815, 6.758], [3.628, 3.622, 6.032], [8.135, 2.38, 7.349], [2.274, 6.946, 12.872], [0.884, 2.815, 6.617], [3.536, 6.479, 7.894], [10.135, 1.584, 9.33], [1.424, 10.497, 6.696], [8.848, 4.271, 8.862], [2.868, 0.084, 5.959], [5.616, 8.594, 6.454], [9.502, 3.396, 11.214], [0.703, 9.109, 6.377], [6.572, 7.113, 12.074], [2.779, 3.353, 12.176], [4.827, 10.146, 10.201], [10.112, 3.799, 6.528], [4.066, 2.808, 10.087], [3.576, 6.5, 9.506], [1.507, 2.741, 8.133], [5.154, 6.537, 9.96], [8.65, 8.778, 12.304], [4.64, 10.111, 11.818], [2.688, 7.684, 10.224], [1.372, 4.622, 19.023], [2.199, 0.72, 20.445], [9.803, 0.81, 22.74], [8.055, 10.194, 22.454], [9.623, 0.521, 20.502], [6.303, 9.872, 24.265], [8.054, 7.471, 22.262], [8.05, 2.221, 22.254], [7.91, 0.298, 19.214], [6.998, 0.429, 17.399], [10.134, 3.884, 17.003], [4.552, 8.725, 23.843], [9.784, 6.272, 20.61], [9.629, 10.382, 17.895], [1.051, 8.726, 23.846], [1.051, 4.948, 22.456], [5.904, 1.26, 15.291], [4.552, 10.195, 22.451], [8.052, 3.472, 23.84], [6.256, 0.309, 20.606], [8.053, 4.946, 22.454], [2.884, 8.472, 15.404], [8.054, 6.924, 19.756], [2.803, 2.179, 24.21], [2.807, 7.431, 24.218], [7.876, 2.256, 19.011], [6.302, 6.06, 22.745], [4.145, 9.173, 19.347], [0.594, 10.248, 19.334], [2.051, 10.152, 17.904], [4.55, 4.947, 22.455], [6.299, 7.432, 24.213], [6.301, 2.18, 24.208], [1.243, 1.974, 18.495], [3.056, 0.796, 14.9], [4.548, 7.472, 22.258], [4.459, 10.472, 17.205], [4.55, 2.221, 22.254], [9.798, 2.178, 24.213], [1.052, 10.196, 22.453], [2.802, 0.81, 22.739], [1.049, 7.474, 22.264], [2.938, 5.926, 20.726], [8.076, 3.534, 20.396], [8.054, 8.724, 23.844], [1.474, 3.542, 17.128], [2.801, 9.872, 24.266], [1.048, 2.223, 22.256], [4.551, 3.472, 23.84], [9.804, 9.871, 24.269], [9.799, 7.429, 24.222], [1.25, 2.92, 20.25], [9.802, 6.062, 22.748], [1.198, 6.498, 19.896], [1.05, 3.474, 23.842], [6.304, 0.809, 22.738], [2.801, 6.062, 22.747], [5.495, 8.831, 20.599], [6.187, 3.882, 20.838], [0.677, 8.341, 19.502], [4.902, 6.792, 14.254], [8.165, 4.357, 16.997], [4.474, 4.499, 20.322], [3.362, 1.049, 18.737], [6.301, 4.62, 24.268], [6.184, 6.654, 20.571], [7.288, 8.798, 19.598], [9.995, 3.545, 20.698], [3.4, 2.912, 19.918], [9.801, 4.619, 24.27], [3.369, 8.817, 17.214], [2.8, 4.62, 24.27], [5.882, 6.516, 15.611], [7.183, 7.707, 15.87], [4.595, 6.976, 16.906], [6.502, 5.047, 16.227], [9.01, 5.967, 15.941], [8.625, 7.407, 17.904], [3.415, 7.549, 14.035], [4.317, 1.254, 16.013], [1.442, 1.305, 13.147], [7.24, 1.139, 16.053], [2.6, 6.958, 18.202], [0.604, 0.21, 15.233], [1.369, 2.598, 15.291], [1.601, 1.224, 14.705], [2.789, 5.119, 16.518], [8.602, 7.367, 16.357], [3.51, 2.328, 17.171], [8.282, 10.806, 15.302], [3.58, 5.948, 17.504], [4.42, 5.109, 18.438], [9.609, 8.399, 15.852], [7.798, 2.537, 16.224], [9.695, 10.121, 16.121], [7.949, 5.027, 18.947]]}, "run_times": ["melt and quench of 2 cells with the learned potential PET-MAD, 64 runs (168 atoms): 2,604 to 7,128 s each on 4 vCPUs (AMD EPYC, Intel Xeon).", "r²SCAN relaxation, 127 runs (168 atoms): 114 to 1,436 s each on 16 vCPUs (AMD EPYC, Intel Xeon).", "HSE06 single point, 4 runs (168 atoms): 409 to 771 s each on 16 vCPUs (AMD EPYC, Intel Xeon)."]}